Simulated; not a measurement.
{"formula": "CoRh6Ir", "space_group": "P4/mmm", "property": "plasma frequency and Fermi velocity", "method": {"name": "r²SCAN", "program": "The DFT code and BoltzTraP2 26.3.1", "known_error": "In our tests on 28 metals, its plasma frequencies missed the measured ones by 13% in the median and were mostly too high, most of all in the magnets Fe and FeSn, at 1.7 and 2.6 times the measured."}, "notes": ["BoltzTraP2 interpolated the bands from 11340 irreducible k-points. The sums over the Fermi surface are at 300 K, without spin–orbit coupling. The plasma frequency is Drude's, unscreened. All electrons are taken to have one mean free path λ, which isn't calculated. Correlations that make electrons heavier are left out.", "These are the figures of the magnetic order that is given, and can change much with that order.", "The remaining notes are on the crystal's structure and ground state.", "r²SCAN puts the magnetic metals Cr, Fe and Co too low in energy beside many of their compounds, so one that has been made can seem unstable, most of all where that element is among its competing phases.", "A non-collinear magnetic order, of which none was calculated, may be lower.", "r²SCAN can give a metal moments that are too large, or that the real one lacks, and can choose the wrong order."], "structure": {"cell": {"a": 5.357, "c": 3.771}, "sites": [["Co", "1a", 0, 0, 0], ["Rh", "2f", 0, 0.5, 0], ["Rh", "4k", 0.2486, 0.2486, 0.5], ["Ir", "1c", 0.5, 0.5, 0]], "relaxed_in": "r²SCAN", "starting_structure": "a calculated one from the Alexandria database"}, "values": {"plasma_frequency_eV": 5.31, "rms_fermi_velocity_1e5_m_per_s": 3.89, "resistivity_times_mean_free_path_1e-16_ohm_m2": 7.48, "lowest_plasma_frequency_eV": 5.27, "highest_plasma_frequency_eV": 5.38, "resistivity_times_mean_free_path_along_best_axis_1e-16_ohm_m2": 6.75, "resistivity_times_mean_free_path_along_worst_axis_1e-16_ohm_m2": 7.91}, "ground_state": {"method": "r²SCAN", "program": "dft", "energy_above_hull_meV_per_atom": 21, "magnetic_order": "antiferromagnetic"}, "notes_on_the_results": {"notes": ["The plasma frequency is 5.27 eV in the ab plane and 5.38 along c, with a root mean square of 5.31. On their own k-mesh, these sums have 0.96 states per eV and atom at the Fermi level.", "The resistivity times λ is 7.91 × 10⁻¹⁶ Ω m² in the ab plane and 6.75 along c, with a harmonic mean of 7.48."]}, "run_times": {"this_property": ["r²SCAN single point with band energies, 66 runs (16 atoms, 400 k-points, spin-polarised): from 27 s (bands at 48 k-points) to 2.3 min (bands at 320 k-points) on 16 vCPUs, summing to 78 min.", "BoltzTraP2, band interpolation and Boltzmann transport, 5 runs (16 atoms): from 7 s (34 bands, 106 irreducible k-points) to 38 s (34 bands, 1,575 irreducible k-points) on 4 vCPUs (AMD EPYC), summing to 77 s.", "BoltzTraP2, band interpolation and Boltzmann transport, 2 runs (16 atoms, 34 bands): 2.5 min (4,225 irreducible k-points) and 16 min (11,340 irreducible k-points) on 32 vCPUs (AMD EPYC).", "Together these used 30 vCPU-hours."]}}